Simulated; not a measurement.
{"formula": "Y3AlVS7", "space_group": "P6_3", "property": "piezoelectric response", "method": {"name": "r²SCAN, from the Berry phases and stresses of strained cells, the Born charges and the vibrations at Γ, at 0 K, with those charges from Berry phases, and with the electronic permittivity in HSE06, in its magnetic order", "program": "dft", "known_error": "In our tests of r²SCAN on three crystals like wurtzite, d₃₃ was 2 to 20% from the measured one, and a soft crystal's coefficients, or those whose electrons' and atoms' parts largely cancel, can be much further off; none of those tests was on a magnet."}, "notes": ["Perturbation theory here doesn't take r²SCAN with spin, so the electronic permittivity, on which k² and g rest in part, is HSE06's. In our tests HSE06's electronic permittivity was 5% below the measured one in MnO, and 7 to 25% below PBEsol+U's in four oxides.", "The coefficients are the independent ones of one domain, in Voigt's notation, with x along a and y in the plane of a and b. e is for a held strain, and d for a free crystal. Both change sign in the inverted crystal.", "The remaining notes are on the crystal's structure and ground state.", "r²SCAN can choose the wrong magnetic order, or give one to a crystal that really has none."], "caution": "The crystal's structure or ground state is in some doubt; see the notes after the results.", "values": {"largest_longitudinal_e_C_per_m2": 0.79, "largest_longitudinal_d_pC_per_N": 8.1, "largest_shear_d_pC_per_N": 7.9, "size_of_hydrostatic_d_pC_per_N": 5.1, "largest_longitudinal_g_mV_m_per_N": 63.4, "largest_thickness_coupling_k2_percent": 4.3, "largest_shear_thickness_coupling_k2_percent": 1.8, "largest_clamped_film_e31f_C_per_m2": 0.4, "largest_harvesting_figure_GPa": 1.2, "e_C_per_m2": {"e14": 0.03, "e15": 0.11, "e31": -0.15, "e33": -0.79}, "d_pC_per_N": {"d14": 0.6, "d15": 2.4, "d31": 1.5, "d33": -8.1}, "elastic_constants_GPa": {"C11": 115, "C12": 33.1, "C13": 45.5, "C33": 114, "C44": 44.6}}, "structure": {"cell": {"a": 9.629, "c": 6.156}, "sites": [["Y", "6c", 0.1535, 0.3789, 0], ["Al", "2b", "1/3", "2/3", 0.4254], ["V", "2a", 0, 0, 0.3406], ["S", "2b", "1/3", "2/3", 0.788], ["S", "6c", 0.0919, 0.5712, 0.2707], ["S", "6c", 0.1029, 0.2365, 0.5932]], "relaxed_in": "r²SCAN", "starting_structure": "a guess, made by putting other elements into another crystal's structure, and relaxing or resizing it with learned potentials"}, "ground_state": {"method": "r²SCAN", "program": "dft", "energy_above_hull_meV_per_atom": 0, "magnetic_order": "antiferromagnetic"}, "notes_on_the_results": {"notes": ["The longitudinal e is largest in size along c, at −0.79 C/m². Of that, −0.03 comes from the electrons with the atoms held, and −0.76 from the atoms' shifts, to which the vibration at 115 cm⁻¹ (51% S, 32% V and 13% Y, by kinetic energy) gives −0.60.", "A plate's most nearly longitudinal thickness vibration has a coupling k² of up to 4.3%, with the plate's normal along c. Along it, the static permittivity with the cell held is 13.8, and the stiffness against stretching is 114 GPa. A shear thickness vibration's k² is up to 1.8%, with the normal along any direction 32° from c. Its motion is along (x, y, z) = (0.83, 0.00, −0.55) if the normal lies between x and z, with an e of 0.29 C/m² in size and a stiffness at zero field of 36.4 GPa. The static permittivity along that normal is 14.0.", "In a film that its substrate holds in the plane, the transverse coefficient e₃₁,f, which is the charge on its faces for a stretch in the plane, is up to 0.40 C/m² in size, with the film's normal along any direction 56° from c. With that normal, e₃₁,f is −0.40 C/m² for a stretch along (x, y, z) = (−0.56, −0.05, 0.83) if the normal lies between x and z, against −0.03 for one across that. Of the −0.40, −0.06 comes from the electrons with the atoms held, and −0.34 from the atoms' shifts, to which the vibration at 115 cm⁻¹ (51% S, 32% V and 13% Y, by kinetic energy) gives −0.23. The harvesting figure e₃₁,f²/ε is up to 1.2 GPa, with the normal along any direction 56° from c, where the film's relative permittivity is 14.4.", "In size, the largest longitudinal d is 8.1 pC/N, along c. The largest voltage coefficient g of a plate with electrodes on its faces, which is d over the free crystal's permittivity, both along its normal, is 63.4 mV m/N, along c. The largest shear coefficient of any cut is 7.9 pC/N in size, with the field along any direction 33° from c, and the shear in a plane that contains the field. The hydrostatic coefficient, which is the polarisation that an equal pressure on all sides gives, is 5.1 pC/N in size. For a field along the polar axis, in whichever sense gives the larger result, the least of the three principal strain coefficients is −1.5 pC/N.", "For comparison, the crystal was relaxed again and calculated wholly in PBEsol, with a U of 2.4 eV on V. Its volume there is 3.8% smaller. Its gap on the k-mesh is then 1.73 eV. That gives a largest longitudinal e of 0.85 C/m² and d of 11.3 pC/N. That relaxation, and any run in PBEsol with phonons or Berry phases, count in this record's times, but not in its values.", "The remaining notes are on the crystal's structure and ground state.", "Without a U, the gap in r²SCAN of a compound with moments on an open d shell can be several times too narrow."]}, "run_times": {"this_property": ["r²SCAN finite-difference Γ-point phonons with their ground state (24 atoms, 80 k-points, spin-polarised): 47 min on 16 vCPUs (Intel Xeon).", "r²SCAN single point with Berry-phase polarisation, 30 runs (24 atoms, 96 k-points, spin-polarised): 14 s to 1.9 min each on 16 vCPUs, summing to 30 min.", "HSE06 single point (24 atoms, 36 k-points, spin-polarised): 2.8 min on 16 vCPUs (Intel Xeon).", "HSE06 DFPT permittivity and Born charges with their ground state (24 atoms, 36 k-points, further k-points of its own for the field's response, spin-polarised): 22 min on 32 vCPUs (Intel Xeon).", "PBEsol+U single point (24 atoms, 36 k-points, spin-polarised): 35 s on 4 vCPUs (AMD EPYC).", "PBEsol+U single point (24 atoms, 96 k-points, spin-polarised): 17 s on 16 vCPUs (AMD EPYC).", "PBEsol+U relaxation (24 atoms, 36 k-points, spin-polarised, 7 steps): 23 s on 16 vCPUs (AMD EPYC).", "PBEsol+U single point with band energies, 3 runs (24 atoms, 96 k-points, spin-polarised): from 41 s (bands at 60 k-points) to 67 s (bands at 84 k-points) on 16 vCPUs (AMD EPYC), summing to 2.5 min.", "PBEsol+U DFPT Γ-point phonons, permittivity and Born charges with their ground state (24 atoms, 45 k-points, further k-points of its own for the field's response, spin-polarised): 2.8 min on 16 vCPUs (AMD EPYC).", "PBEsol+U single point with Berry-phase polarisation, 5 runs (24 atoms, 96 k-points, spin-polarised): 11 s to 1.7 min each on 16 vCPUs, summing to 3.9 min.", "Together these used 36 vCPU-hours."]}}